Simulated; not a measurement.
{"material": "amorphous Hf₀.₈Nb₀.₂O₂.₁ on 4H-SiC", "family": "amorphous insulators on GaN and silicon carbide", "design": {"channel": "4H-SiC", "host": "Hf", "guest": "Nb", "share": 0.2, "nitrogen": 0}, "what": "one cell of amorphous Hf₀.₈Nb₀.₂O₂.₁", "formula": "Hf24Nb6O63", "method": "Quenched from the melt with the learned potential PET-MAD, which also gave the vibrations, and relaxed with its cell in r²SCAN (our DFT code). The gap with vibrations is from one snapshot, so its difference from the gap at rest is noisy. A gap is at Γ. It passes over one filled level for every 20 anions, and up to as many empty ones that are spread over fewer than ten atoms. The optical permittivity is from r²SCAN in VASP.", "check_against_measurements": {"summary": "Barriers for holes were compared with 18 photoemission values from three groups, mostly of simple oxides on GaN. A change of insulator within one group's values was 0.63 eV off, against 1.03 eV for predicting no change, but among the metal oxides alone it was hardly better than predicting no change. Barriers for electrons failed the same check (1.6 eV off, no better than no change), and oxynitrides, the interface's own dipole and the other properties are unchecked.", "properties": {"barrier for holes": {"bar": "missed, with an error in a change of 0.63 eV, where 0.5 was allowed and predicting no change gives 1.03", "least_change_taken_as_resolved": "0.65 eV"}}, "failed": {"barrier for electrons": "an error in a change of 1.63 eV, against a bar of 0.50 and 1.60 for predicting no change"}}, "known_limit": "Against 12 measured cases on GaN and SiC, ten of this method's conduction edges were within about 0.8 eV, as often high as low. MgO's was about 3 eV too low, and that of an oxide of Al and Ti 1.5 eV too high. So a change in the barrier for electrons between insulators was no better than predicting none.", "caveats": ["By our own rule, a cell is partly crystallised if its cations' strongest Bragg peak is over half a perfect crystal's. Glassy ones have 0.15 to 0.4 of it, and some lie between.", "The hybrid's gaps of these glasses can miss those of real films by about 2 eV either way. Silica's is 9.9 eV against a measured 8.9 (Afanas'ev and Stesmans, 2000), and MgO's barriers on GaN are 2.3 eV for holes and 0.1 for electrons, against a measured 1.2 and 2.8 (Supardan and colleagues, 2019)."], "quench_ps": 13.8, "partly_crystallised": false, "density_g_cm3": 7.074, "optical_permittivity_zz": 3.712, "gap_ev": {"r2scan": 4.07, "hse06": 5.18, "dielectric_dependent_pbe0": 6.138, "dielectric_dependent_pbe0_with_vibrations": 5.583}, "cations": {"Hf": {"anions_around": 6.292, "median_bond_angstrom": 2.098}, "Nb": {"anions_around": 5.333, "median_bond_angstrom": 1.936}}, "largest_force_left_ev_angstrom": 0.048, "structure_from_learned_potential": {"lattice_angstrom": [[11.057, 0.0, 0.0], [0.0, 11.057, 0.0], [0.0, 0.0, 11.057]], "sites_fractional": [["O", 0.4961, 0.359, 0.3542], ["Hf", 0.6083, 0.9501, 0.9802], ["O", 0.1672, 0.2543, 0.2431], ["O", 0.6505, 0.3359, 0.0967], ["O", 0.9409, 0.2604, 0.7776], ["O", 0.9953, 0.0613, 0.8852], ["O", 0.9478, 0.5016, 0.95], ["O", 0.133, 0.4181, 0.6375], ["Hf", 0.8111, 0.6084, 0.5355], ["Hf", 0.4023, 0.72, 0.5418], ["Hf", 0.8792, 0.6281, 0.2091], ["Hf", 0.5001, 0.3591, 0.1698], ["O", 0.3232, 0.4154, 0.5026], ["O", 0.3973, 0.7456, 0.0853], ["O", 0.7816, 0.7879, 0.5217], ["Hf", 0.8222, 0.3564, 0.6787], ["Nb", 0.7714, 0.1021, 0.5399], ["Hf", 0.5294, 0.2155, 0.7867], ["O", 0.1742, 0.1388, 0.703], ["O", 0.9107, 0.7235, 0.9912], ["O", 0.923, 0.4174, 0.183], ["O", 0.9096, 0.7892, 0.2819], ["O", 0.2352, 0.0171, 0.1783], ["Hf", 0.3104, 0.304, 0.3595], ["O", 0.7403, 0.4485, 0.835], ["Nb", 0.2287, 0.9668, 0.7198], ["Nb", 0.1053, 0.583, 0.6649], ["Hf", 0.8129, 0.1291, 0.8686], ["O", 0.8542, 0.2358, 0.0], ["O", 0.2106, 0.7955, 0.1867], ["O", 0.0235, 0.676, 0.7957], ["O", 0.4686, 0.5741, 0.6696], ["Hf", 0.0873, 0.6384, 0.9703], ["Hf", 0.9626, 0.8764, 0.8854], ["O", 0.7312, 0.57, 0.1198], ["Hf", 0.8107, 0.4001, 0.0409], ["O", 0.3023, 0.9042, 0.579], ["O", 0.8398, 0.7986, 0.7748], ["Hf", 0.281, 0.2925, 0.6353], ["O", 0.3646, 0.3236, 0.0448], ["O", 0.6089, 0.1003, 0.4928], ["O", 0.6938, 0.4491, 0.5676], ["O", 0.6987, 0.2235, 0.7209], ["O", 0.1232, 0.8188, 0.9704], ["Hf", 0.5732, 0.6637, 0.067], ["O", 0.9064, 0.5204, 0.6745], ["O", 0.2402, 0.6596, 0.6095], ["O", 0.5273, 0.8577, 0.573], ["O", 0.3071, 0.8922, 0.8435], ["O", 0.4584, 0.5923, 0.917], ["Nb", 0.5787, 0.5428, 0.8002], ["O", 0.3903, 0.9723, 0.3648], ["Hf", 0.5156, 0.4493, 0.5142], ["Hf", 0.2934, 0.8953, 0.0309], ["O", 0.4419, 0.9954, 0.0354], ["O", 0.5828, 0.8712, 0.8265], ["O", 0.0787, 0.9022, 0.7292], ["O", 0.5069, 0.386, 0.8554], ["O", 0.5048, 0.6135, 0.4446], ["O", 0.1305, 0.2982, 0.0237], ["O", 0.2319, 0.5367, 0.0554], ["Hf", 0.3287, 0.4559, 0.9146], ["Hf", 0.1029, 0.4196, 0.1613], ["O", 0.8282, 0.567, 0.3671], ["O", 0.8001, 0.9658, 0.9479], ["Hf", 0.4445, 0.0283, 0.5287], ["Hf", 0.3068, 0.6347, 0.2109], ["Hf", 0.6852, 0.8387, 0.6844], ["O", 0.2724, 0.3116, 0.8166], ["Hf", 0.0993, 0.2075, 0.8596], ["O", 0.0561, 0.6036, 0.1621], ["O", 0.6352, 0.8213, 0.1034], ["O", 0.8501, 0.2493, 0.5322], ["Nb", 0.2452, 0.8996, 0.3211], ["O", 0.3108, 0.1746, 0.4891], ["O", 0.3144, 0.7364, 0.374], ["Nb", 0.2597, 0.1808, 0.1065], ["O", 0.6263, 0.1275, 0.9163], ["O", 0.1102, 0.9199, 0.4138], ["O", 0.4683, 0.5406, 0.1718], ["O", 0.2426, 0.4685, 0.2788], ["O", 0.2255, 0.0969, 0.9608], ["Hf", 0.8439, 0.6216, 0.84], ["O", 0.4206, 0.0927, 0.7038], ["O", 0.3955, 0.2051, 0.2234], ["Hf", 0.945, 0.8393, 0.4419], ["O", 0.8643, 0.0071, 0.4429], ["O", 0.1958, 0.5509, 0.8311], ["O", 0.9957, 0.6771, 0.5341], ["O", 0.7758, 0.0087, 0.6841], ["O", 0.6931, 0.6475, 0.6912], ["O", 0.6687, 0.6502, 0.9104], ["O", 0.469, 0.3153, 0.6395]]}, "structure_after_r2scan": {"lattice_angstrom": [[10.563, 0.176, -0.149], [0.176, 11.207, 0.02], [-0.149, 0.02, 11.603]], "sites_fractional": [["O", 0.5121, 0.3639, 0.3645], ["Hf", 0.6061, 0.9503, 0.9633], ["O", 0.1944, 0.2432, 0.2198], ["O", 0.6293, 0.4116, 0.0772], ["O", 0.9345, 0.2727, 0.7995], ["O", 0.9942, 0.0749, 0.8949], ["O", 0.9447, 0.5198, 0.939], ["O", 0.1281, 0.4063, 0.6414], ["Hf", 0.7927, 0.5998, 0.5384], ["Hf", 0.3963, 0.7197, 0.5387], ["Hf", 0.9048, 0.5889, 0.2483], ["Hf", 0.4973, 0.3878, 0.1853], ["O", 0.3077, 0.3996, 0.4869], ["O", 0.3905, 0.7474, 0.0874], ["O", 0.77, 0.7792, 0.5231], ["Hf", 0.8157, 0.3545, 0.6858], ["Nb", 0.7668, 0.0961, 0.5348], ["Hf", 0.5073, 0.22, 0.7861], ["O", 0.1634, 0.1398, 0.7051], ["O", 0.9216, 0.7347, 0.9627], ["O", 0.942, 0.4163, 0.1596], ["O", 0.9106, 0.7588, 0.2978], ["O", 0.2424, 0.0033, 0.1797], ["Hf", 0.3243, 0.2859, 0.3527], ["O", 0.7354, 0.4581, 0.8279], ["Nb", 0.2348, 0.9748, 0.7274], ["Nb", 0.1011, 0.5738, 0.6573], ["Hf", 0.8054, 0.1505, 0.8822], ["O", 0.8221, 0.2552, 0.0091], ["O", 0.1891, 0.7916, 0.1839], ["O", 0.0302, 0.6748, 0.7761], ["O", 0.4585, 0.5792, 0.6751], ["Hf", 0.0936, 0.6366, 0.9403], ["Hf", 0.9611, 0.89, 0.8799], ["O", 0.7622, 0.5923, 0.1324], ["Hf", 0.8089, 0.429, 0.0292], ["O", 0.2962, 0.899, 0.595], ["O", 0.8409, 0.8116, 0.7685], ["Hf", 0.2724, 0.2811, 0.6238], ["O", 0.3778, 0.3169, 0.0548], ["O", 0.5952, 0.1037, 0.4878], ["O", 0.6856, 0.4458, 0.5763], ["O", 0.6915, 0.2333, 0.7422], ["O", 0.1338, 0.8144, 0.9582], ["Hf", 0.5817, 0.6608, 0.0709], ["O", 0.9008, 0.5195, 0.6728], ["O", 0.234, 0.6489, 0.595], ["O", 0.523, 0.8556, 0.5661], ["O", 0.3134, 0.926, 0.8635], ["O", 0.4524, 0.583, 0.9321], ["Nb", 0.5653, 0.5484, 0.8076], ["O", 0.3794, 0.9596, 0.3726], ["Hf", 0.5035, 0.4456, 0.5171], ["Hf", 0.283, 0.8846, 0.0399], ["O", 0.4363, 0.0162, 0.0531], ["O", 0.5761, 0.8733, 0.8173], ["O", 0.0796, 0.9113, 0.7399], ["O", 0.501, 0.3914, 0.845], ["O", 0.517, 0.6132, 0.4635], ["O", 0.1386, 0.3538, 0.9751], ["O", 0.229, 0.5476, 0.0498], ["Hf", 0.3221, 0.435, 0.9179], ["Hf", 0.1332, 0.4032, 0.1437], ["O", 0.827, 0.5324, 0.3867], ["O", 0.793, 0.976, 0.9408], ["Hf", 0.435, 0.023, 0.5265], ["Hf", 0.2931, 0.6306, 0.209], ["Hf", 0.6779, 0.8419, 0.6787], ["O", 0.2972, 0.2891, 0.8075], ["Hf", 0.1091, 0.2168, 0.8617], ["O", 0.1003, 0.5688, 0.2305], ["O", 0.6259, 0.8258, 0.0817], ["O", 0.8497, 0.238, 0.5541], ["Nb", 0.2347, 0.8875, 0.3161], ["O", 0.3016, 0.1654, 0.4839], ["O", 0.3104, 0.7294, 0.3689], ["Nb", 0.3293, 0.143, 0.1119], ["O", 0.6027, 0.1288, 0.9134], ["O", 0.1037, 0.9068, 0.4129], ["O", 0.4814, 0.5684, 0.1945], ["O", 0.3018, 0.4402, 0.2465], ["O", 0.2233, 0.1281, 0.9822], ["Hf", 0.8389, 0.6348, 0.8262], ["O", 0.4107, 0.0925, 0.6913], ["O", 0.442, 0.2045, 0.2344], ["Hf", 0.9364, 0.8242, 0.4454], ["O", 0.8581, 0.996, 0.443], ["O", 0.2048, 0.5406, 0.8191], ["O", 0.9881, 0.6644, 0.5331], ["O", 0.7582, 0.01, 0.6705], ["O", 0.6857, 0.6548, 0.6981], ["O", 0.6712, 0.6471, 0.9166], ["O", 0.4623, 0.3134, 0.6348]]}, "run_times": ["r²SCAN and HSE06 on the channel's crystal in our DFT code (8 atoms): 8 s on 16 vCPUs (Intel Xeon).", "melt, quench and vibrations of the glass with PET-MAD, 6 runs (93 atoms): 2,270 to 2,633 s each on 4 vCPUs (AMD EPYC).", "r²SCAN relaxation of the glass in our DFT code, 6 runs (93 atoms): 191 to 855 s each on 16 vCPUs (AMD EPYC, Intel Xeon).", "levels of the glass in our DFT code, once with HSE06 and twice with dielectric-dependent PBE0, 6 runs (93 atoms): 351 to 581 s each on 16 vCPUs (AMD EPYC).", "melt and quench of the insulator on the channel with PET-MAD, 10 runs (273 atoms): 1,448 to 2,198 s each on 16 vCPUs (AMD EPYC).", "r²SCAN relaxation of the stack in our DFT code, 10 runs (369 atoms): 221 to 509 s each on 16 vCPUs (AMD EPYC, Intel Xeon)."]}